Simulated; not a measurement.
{"molecule": "SeO2(OH)", "what": "The cross section and rate for the ionisation of hydroxodioxoselenium by electrons, with its polarisability, in the gas", "formula": "HO3Se", "ligands": {"OH": "hydroxo"}, "about": "Each species is calculated as one molecule in vacuum, in its lowest form found. Molecules are chosen to fill series, and some have never been made.", "series": ["The ions of MO2(OH), in the gas", "The ions of SeO2X, in the gas", "The ions of SeOₙ(OH), in the gas", "The ions of SeO2(OH)ₙ, in the gas"], "method": {"structure": "The lowest form found of the neutral, a doublet, from starts that the learned potential OrbMol-v2 proposed. It was relaxed in ωB97X-D3(BJ), in PySCF.", "cross_section": "The binary-encounter-Bethe (BEB) model of Kim and Rudd (Phys. Rev. A 50, 3954), a formula with no fitted constant, on the binding and kinetic energies of Hartree–Fock orbitals from PySCF 2.15.1. Those are in def2-TZVP. The level with the largest share (92%) of the orbital that ωB97X-D3(BJ)'s ion lacks is moved to ωB97M-V's vertical ionisation energy, as is any that lies above that, and the others keep Hartree–Fock's energies, which are often too deep. The rates depend strongly on those levels, so they're rougher than the peak. It's the total over all the ions that a collision gives, but leaves out excitation followed by autoionisation. Orbitals of like energies are listed together. Atoms beyond Ne have that basis uncontracted, and SBKJC core potentials, after Huo and Kim (Chem. Phys. Lett. 319, 576). Ionisation from those cores is left out.", "on_G₀W₀'s_levels": "The same sum, on ωB97X-D3(BJ)'s orbitals in that basis, with their binding energies from PySCF's G₀W₀ (density-fitted, by analytic continuation), and with no level moved. Each estimates a band of the photoelectron spectrum, without spin–orbit coupling, though beyond about 20 eV a real band often breaks up into satellites. Levels that DFT puts deeper than 40 eV only keep DFT's energies, and are marked so. A level's make-up is Löwdin's, in the free atoms' orbitals. Each spin has levels of its own, which only roughly stand for the ion's multiplets.", "dipole_and_polarisability": "ωB97M-V without its VV10 term, in PySCF, with all electrons in x2c-TZVPPall and diffuse functions. The polarisability is the electronic part alone, from the dipole in small static fields."}, "checks_against_measurements": ["On 13 measured peak cross sections of main-group molecules (etchants, CO2 and halides of Si, Ga, Ge and Sn), BEB on Hartree–Fock's levels is off by a mean of 1.54 Å² (20.6%), and it misses the limits that were set beforehand (20% in values, 50% in their differences, and 85% of those with the right sign). Its mean signed error is -9.8%, and its largest is 3.71 Å². Its differences between related molecules are 38% off, and 10 of the 11 that are clearly not zero have the right sign. On those 13, BEB on G₀W₀'s levels is off by 22.7%, and misses the limits too. On 7 more (alcohols, oxides of nitrogen and C2H2), which are too few to judge, the two are off by 12.5% and 20.6%, or 16.1% and 19.5% with a rough value for SiMe4.", "The rates, and the cross sections away from the peak, aren't checked.", "On 240 measured photoelectron bands up to 20 eV, of 50 small closed-shell molecules with no metal (matched in order), G₀W₀ is off by a mean of 0.24 eV (1.6%) and at most 1.0 eV, which passes the limit of 3% that was set beforehand. On 58 measured first bands of closed shells, many with heavy atoms, G₀W₀ is off by a mean of 0.15 eV (1.3%) and at most 0.5 eV, which passes the limit of 3% that was set beforehand. Radicals' aren't checked.", "On 16 measured polarisabilities (of hydrides, halides, three metallocenes and OsO4), ωB97M-V is off by a mean of 0.31 Å³ (3.6%), which passes the limit of 6% that was set beforehand, as do its trends. It had no case like this one, so this counts as unchecked."], "doubts": ["Some of these results are doubtful; see the notes after them."], "vertical_ionisation_energy_eV": {"ωB97M-V": 11.21, "PBE0-D3(BJ)": 11.16, "r²SCAN-D4": 11.09, "B2GP-PLYP-D3(BJ)": 11.61, "CCSD(T)": 11.29}, "Hartree–Fock_orbitals_[binding_eV,kinetic_eV,electrons]": [[12.0, 49.3, 1], [12.3, 52.4, 1, "moved to the ionisation energy"], [13.6, 60.8, 2], [14.4, 58.6, 2], [15.0, 57.4, 1], [16.2, 59.1, 3], [17.4, 45.6, 1], [17.7, 56.5, 1], [18.1, 53.0, 1], [18.8, 50.1, 1], [19.5, 58.7, 1], [19.8, 51.6, 1], [20.4, 52.6, 1], [24.0, 48.6, 1], [25.2, 46.5, 1], [35.4, 72.2, 1], [36.6, 70.3, 2], [38.4, 73.4, 1], [39.2, 57.2, 1], [40.4, 63.4, 1], [561.2, 794.6, 6]], "BEB_cross_section_Å²": {"12 eV": 0.0287, "15 eV": 0.321, "20 eV": 1.39, "30 eV": 3.61, "50 eV": 5.87, "70 eV": 6.71, "100 eV": 6.95, "200 eV": 6.02, "500 eV": 3.77, "1000 eV": 2.35}, "its_peak": {"eV": 96, "Å²": 6.95}, "BEB_rate_coefficient_for_Maxwellian_electrons_m³_per_s": {"kT = 2 eV": {"value": 5e-17, "with_the_methods'_highest_and_lowest_ionisation_energies": [4.5e-17, 5.1e-17]}, "kT = 3 eV": {"value": 5.8e-16, "with_the_methods'_highest_and_lowest_ionisation_energies": [5.5e-16, 5.9e-16]}, "kT = 5 eV": {"value": 5.1e-15, "with_the_methods'_highest_and_lowest_ionisation_energies": [5e-15, 5.2e-15]}, "kT = 10 eV": {"value": 3.5e-14, "with_the_methods'_highest_and_lowest_ionisation_energies": [3.4e-14, 3.5e-14]}}, "on_G₀W₀'s_levels": {"G₀W₀_levels_[binding_eV,kinetic_eV,electrons,make-up]": [[11.4, 57.9, 1, "67% O 2p"], [11.8, 59.0, 1, "95% O 2p"], [12.2, 64.1, 1, "98% O 2p"], [12.4, 65.0, 1, "98% O 2p"], [12.9, 63.3, 3, "97% O 2p"], [13.2, 58.9, 1, "94% O 2p"], [13.8, 60.8, 1, "98% O 2p"], [14.8, 58.9, 1, "75% O 2p"], [15.5, 59.5, 1, "80% O 2p"], [15.7, 41.0, 1, "59% O 2p, 34% Se 4p"], [16.1, 51.3, 1, "69% O 2p"], [16.2, 42.9, 1, "59% O 2p, 34% Se 4p"], [16.5, 53.4, 1, "69% O 2p"], [18.3, 52.2, 2, "62% O 2p"], [21.6, 51.2, 1, "36% O 2p, 26% O 2s"], [22.2, 49.8, 1, "32% O 2p, 30% Se 4s"], [30.1, 73.3, 1, "75% O 2s, 21% Se 4p"], [30.9, 75.0, 1, "76% O 2s, 20% Se 4p"], [31.9, 71.0, 2, "73% O 2s"], [34.0, 53.7, 2, "56% O 2s, 26% Se 4s"], [524.4, 793.9, 6, "100% O 1s", "DFT's"]], "BEB_cross_section_Å²": {"12 eV": 0.0268, "15 eV": 0.589, "20 eV": 2.14, "30 eV": 4.69, "50 eV": 7.23, "70 eV": 8.07, "100 eV": 8.24, "200 eV": 7.01, "500 eV": 4.34, "1000 eV": 2.69}, "its_peak": {"eV": 91, "Å²": 8.26}, "BEB_rate_coefficient_for_Maxwellian_electrons_m³_per_s": {"kT = 2 eV": 8e-17, "kT = 3 eV": 9e-16, "kT = 5 eV": 7.4e-15, "kT = 10 eV": 4.6e-14}, "agreement": "Its first level, at 11.37 eV, is 1% above ωB97M-V's vertical ionisation energy. Its peak is 19% above that on Hartree–Fock's levels, and its rate at kT = 3 eV is 55% above theirs."}, "in_ωB97M-V": {"dipole_moment_D": 2.59, "mean_polarisability_Å³": 6.35}, "atoms_in_ωB97X-D3(BJ)_Å": "Se 0.000 0.000 0.000; O 0.710 -1.377 0.442; O 0.804 1.394 0.123; O -1.365 0.173 1.100; H -1.435 1.114 1.322", "notes_on_the_results": {"doubts": ["In ωB97M-V, SeO2(OH)⁺ at the neutral's structure is a mixture of spins (⟨S²⟩ is 0.62, against 0.00 for a pure singlet), and no energy is corrected for that."]}, "run_times": ["ωB97X-D3(BJ) relaxations of a neutral species, with its vibrations, and its single points in four functionals and with spin–orbit coupling, and its ions at that structure, its Hartree–Fock orbitals and its dipole in small fields, in PySCF (5 atoms): 403 s on 4 vCPUs (AMD EPYC).", "ωB97X-D3(BJ) single points of a neutral and its cation, with the neutral's Hartree–Fock orbitals and G0W0 levels, in PySCF (5 atoms): 58 s on 4 vCPUs (AMD EPYC)."]}